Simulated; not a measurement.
{"formula": "Mg3PtGa3Ge2", "space_group": "P-62m", "property": "relaxed structure and formation energy", "method": {"name": "r²SCAN", "program": "dft", "known_error": "On alloys and other crystals with few anions or none in our tests, it missed measured formation enthalpies by 0.05 eV per atom and volumes by 1.5% on average. Its competing phases and elements may have used any of our builds. Put on one zero, their energies agreed within 0.13 meV per atom in nine of ten, but about one magnetic run in fifty ended in another state."}, "notes": ["A learned potential took the relaxation's first steps, and DFT finished it. No distortion of lower symmetry was looked for, except any that an order of spins or orbitals brings, so the crystal may be unstable against one.", "The values with spin–orbit coupling rest on a further run, with no atom moved. All the others leave it out.", "The hull is built from a list of measured and predicted phases of these elements, in the same method. Most of those were relaxed by a learned potential and then loosely by DFT, which in a few left the potential's cell as it was.", "In our tests the cohesive energies of 22 transition metals missed by 0.4 eV per atom on average, and a compound carries its elements' errors in proportion.", "The states at the Fermi level are averaged over about 0.1 eV.", "Our list of phases has no other structure of this formula, so none was compared."], "structure": {"cell": {"a": 6.774, "c": 3.983}, "sites": [["Mg", "3f", 0.3993, 0, 0], ["Pt", "1a", 0, 0, 0], ["Ga", "3g", 0.7517, 0, 0.5], ["Ge", "2d", "1/3", "2/3", 0.5]], "relaxed_in": "r²SCAN", "before_relaxation": {"source": "a calculated one from the Alexandria database", "space_group": "P-62m", "cell": {"a": 6.903, "c": 3.966}, "sites": [["Mg", "3f", 0.3951, 0, 0], ["Pt", "1a", 0, 0, 0], ["Ga", "3g", 0.7499, 0, 0.5], ["Ge", "2d", "1/3", "2/3", 0.5]]}}, "values": {"formation_energy_eV_per_atom": -0.394, "energy_above_hull_meV_per_atom": 7, "cohesive_energy_eV_per_atom": 3.4, "band_gap_eV": 0.0, "states_at_fermi_level_per_eV_per_atom": 0.17, "unenhanced_sommerfeld_coefficient_mJ_per_K2_per_mol_of_atoms": 0.39, "density_g_per_cm3": 6.53, "volume_Å3_per_atom": 17.58, "magnetic_order": "none", "formation_energy_with_spin_orbit_eV_per_atom": -0.391, "band_gap_with_spin_orbit_eV": 0.0, "states_at_fermi_level_with_spin_orbit_per_eV_per_atom": 0.17, "dimensions_of_bonding": 3, "is_polar": false, "nearest_neighbours_Å": {"Ga–Ge": 2.59, "Pt–Ga": 2.61, "Mg–Pt": 2.7}, "neighbours": {"Mg": "1 Pt at 2.70 Å, 4 Ge at 2.87 Å and 6 Ga (4 at 3.09 and 2 at 3.11 Å)", "Pt": "6 Ga at 2.61 Å and 3 Mg at 2.70 Å", "Ga": "2 Ge at 2.59 Å, 2 Pt at 2.61 Å, 2 Ga at 2.91 Å and 6 Mg (4 at 3.09 and 2 at 3.11 Å)", "Ge": "3 Ga at 2.59 Å and 6 Mg at 2.87 Å"}, "shortest_distances_of_other_pairs_Å": {"Mg–Mg": 3.59, "Ge–Ge": 3.91, "Pt–Pt": 3.98}, "lowest_mixture_of_other_formulas": [{"formula": "MgPtGa2", "space_group": "Cmcm", "share_of_atoms": 0.444, "formation_energy_eV_per_atom": -0.637, "structure_is_from": "OQMD"}, {"formula": "Mg2Ge", "space_group": "Fm-3m", "share_of_atoms": 0.333, "formation_energy_eV_per_atom": -0.351, "structure_is_from": "the Materials Project"}, {"formula": "Ga", "share_of_atoms": 0.111}, {"formula": "Ge", "share_of_atoms": 0.111}], "energy_above_that_mixture_meV_per_atom": 7}, "notes_on_the_results": {"notes": ["The formation energy is relative to hcp Mg, fcc Pt, α-Ga and diamond Ge.", "No moments survive from a start with parallel spins."]}, "run_times": {"relaxation_and_ground_state": ["The learned potential PET-MAD, first guess at the structure, which DFT may not use (9 atoms): 11 s on 4 vCPUs (Intel Xeon).", "r²SCAN single point, 4 runs (9 atoms): from 7 s (243 k-points, light settings) to 12 s (768 k-points) on 4 vCPUs (AMD EPYC), summing to 41 s.", "r²SCAN relaxation (9 atoms, 324 k-points, 5 steps): 13 s on 4 vCPUs (AMD EPYC).", "r²SCAN relaxation (9 atoms, 768 k-points, 5 steps): 23 s on 16 vCPUs (Intel Xeon).", "r²SCAN single point with band energies (9 atoms, 360 k-points, bands at 144 k-points): 12 s on 16 vCPUs (Intel Xeon).", "r²SCAN single point with density of states (9 atoms, 200 k-points, 1,600-point k-mesh for the density of states): 18 s on 4 vCPUs (AMD EPYC).", "r²SCAN+SOC single point with density of states (9 atoms, 200 k-points, 1,600-point k-mesh for the density of states): 25 s on 16 vCPUs (Intel Xeon).", "Together these used 22 vCPU-minutes."]}}